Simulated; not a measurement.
{"formula": "MgPt5Si", "space_group": "P4/mmm", "property": "electric field gradients and quadrupole couplings", "method": {"name": "r²SCAN", "program": "dft", "known_error": "These runs use's own PAW data, which differ from the ground state's."}, "notes": ["The gradients are for atoms at rest. Vzz is the tensor's principal value of largest size. A coupling is the size of eQVzz/h, for the isotope's tabulated quadrupole moment Q (Stone, IAEA, INDC(NDS)-0833, 2021). A site's number counts its element's sites in the structure's order.", "Spin–orbit coupling is left out, which can move the gradients at and beside Pt. In our tests it moved some heavy elements' by next to nothing, and Bi's in Bi₂Se₃ by over half."], "caution": "Some of these results are doubtful; see the notes after them.", "structure": {"cell": {"a": 3.912, "c": 7.03}, "sites": [["Mg", "1a", 0, 0, 0], ["Pt", "1c", 0.5, 0.5, 0], ["Pt", "4i", 0, 0.5, 0.2914], ["Si", "1d", 0.5, 0.5, 0.5]], "relaxed_in": "r²SCAN", "starting_structure": "a calculated one, made by putting other elements into a structure from the Materials Project or the Crystallography Open Database and relaxing it with the learned potential PET-OMat"}, "values": {"sites": {"Mg": {"Vzz_1e21_V_per_m2": 0.03}, "Pt1": {"Vzz_1e21_V_per_m2": -12.5, "asymmetry": 0.0, "Vzz_axis": "along c"}, "Pt2": {"Vzz_1e21_V_per_m2": -6.41, "asymmetry": 0.75, "Vzz_axis": "at right angles to c"}, "Si": {"Vzz_1e21_V_per_m2": 0.7, "asymmetry": 0.0}}}, "ground_state": {"method": "r²SCAN", "program": "dft", "energy_above_hull_meV_per_atom": 11, "magnetic_order": "none"}, "notes_on_the_results": {"notes": ["By Löwdin's projections in the DFT code, Pt1's d orbitals hold 9.21 electrons, and dxy + dx²−y² − (dxz + dyz)/2 − dz² is +0.11, with z along the axis of Vzz; Pt2's d orbitals hold 9.06 electrons, and dxy + dx²−y² − (dxz + dyz)/2 − dz² is +0.15, with z along the axis of Vzz. These counts move charge from anions to cations, so they compare only between sites with like neighbours, and to about 0.03 electron. A positive imbalance makes Vzz more positive, but uneven p orbitals, which aren't counted, often outweigh it.", "The gradient at Pt1 and Pt2 is what is left of large parts that cancel.", "At Mg and Si, a coarser mesh of k-points may change the gradient by up to a quarter, or by 0.04 × 10²¹ V/m² where it is small.", "We haven't compared a gradient at Pt1 and Pt2 with measurement, so the known error doesn't cover it.", "At Mg the asymmetry comes out as 0.00, and 25Mg's coupling and highest NQR line as 0.123 and 0.037 MHz. Only Vzz is given as a value, and it shows only that the gradient is near zero, since in a metal so small a one may be mostly the k-mesh's noise."]}, "run_times": {"this_property": ["r²SCAN single point with electric field gradients (7 atoms, 3,600 k-points): 27 s on 4 vCPUs (Intel Xeon).", "r²SCAN single point with electric field gradients on a coarser k-mesh as a check (7 atoms, 1,728 k-points): 41 s on 4 vCPUs (Intel Xeon).", "r²SCAN single point (7 atoms, 810 k-points): 14 s on 4 vCPUs (AMD EPYC).", "Together these used 5.5 vCPU-minutes."]}}